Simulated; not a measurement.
{"formula": "TiNbN2", "space_group": "P4/mmm", "property": "lattice thermal conductivity", "of": {"temperature_K": 300}, "method": {"name": "harmonic phonons by finite displacements in r²SCAN", "program": "Our DFT code for the forces and phonopy 4.13 for the interpolation, with our own scripts for the force constants and sums", "known_error": "In our tests of r²SCAN, 11 of 136 crystals with a measured structure had an imaginary mode, and in 7 crystals whose lowest mode was at 20i to 73i cm⁻¹, VASP's lay within 9 cm⁻¹ of it."}, "notes": ["The electrons are smeared by 0.15 eV, which weakens any anomaly that comes from the Fermi surface.", "In a metal an imaginary mode can depend on the functional: in our test on a compound without moments, one of about 70i cm⁻¹ in r²SCAN was a real 75 in PBEsol.", "The k-points can move a metal's low modes far: in our tests a denser mesh raised one by half in one metal, and made a large imaginary one real in another.", "Wavevectors q are in the reciprocal axes of the conventional cell."], "caution": "The crystal's structure or ground state is in some doubt; see the notes after the results.", "structure": {"cell": {"a": 3.066, "c": 4.324}, "sites": [["Ti", "1a", 0, 0, 0], ["Nb", "1d", 0.5, 0.5, 0.5], ["N", "1b", 0, 0, 0.5], ["N", "1c", 0.5, 0.5, 0]], "relaxed_in": "r²SCAN", "starting_structure": "an ordered model of a disordered alloy, made by putting other elements into a structure from the Materials Project or the Crystallography Open Database and relaxing it with the learned potential PET-OMat"}, "values": {"conductivity_W_per_m_K": null}, "ground_state": {"method": "r²SCAN", "program": "our DFT code", "energy_above_hull_meV_per_atom": 119, "magnetic_order": "none"}, "notes_on_the_results": {"notes": ["No conductivity was calculated, since the Boltzmann equation needs every phonon to be real.", "There are imaginary modes at 1 of the 11 wavevectors that were calculated. The lowest calculated mode is 160i cm⁻¹ at q = (1/2, 3/8, 1/4). It has 82% of its kinetic energy on Nb and 14% on N, and moves the atoms mostly perpendicular to c. So the crystal, as calculated, would distort at 0 K, unless zero-point motion prevents it. Heat can make such a structure stable, which harmonic phonons can't show.", "The remaining notes are on the crystal's structure and ground state.", "Another structure of this formula, one from the Materials Project in space group R-3m, lies 20 meV per atom below the crystal."]}, "run_times": {"this_property": ["Our DFT code, r²SCAN single point, 2 runs (4 atoms): 11 s (4,000 k-points) and 16 s (9,600 k-points) on 4 vCPUs (Intel Xeon).", "Our DFT code, r²SCAN single point, 36 runs: from 13 s (4 atoms, 4,000 k-points) to 2.0 min (32 atoms, 432 k-points) on 16 vCPUs (AMD EPYC), summing to 24 min.", "phonopy, phonon spectrum and thermal properties from given force constants (4 atoms): 2 s on 4 vCPUs (AMD EPYC).", "phonopy, phonon density of states from given force constants (4 atoms): 2 s on 4 vCPUs (AMD EPYC).", "Together these used 6.3 vCPU-hours."]}}